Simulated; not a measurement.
{"series": "dissociative adsorption, as the reaction changes (crystal: Si; face: (001)-2×1; cover of the other sites: Br; at the two atoms of one dimer (bare Si and bare Si))", "what_changes": "the reaction", "about": "These values are gathered from the members' own records, and the series may have further members that aren't given here. A pair of members is compared in the methods that have both. The methods disagree on it if two put it in opposite orders, each by more than any stated margin, and it's otherwise too close to tell if one is within that margin. Signs are counted likewise. A percentage is null where the mean size is within the margin. Agreement between methods doesn't show that they're right.", "quantities": [{"quantity": "the barrier from the lowest earlier minimum on the surface to the saddle, in eV", "methods_and_checks": ["Plane-wave PAW DFT on slabs in the DFT code, with no zero-point terms. A learned potential proposed the structures, r²SCAN+rVV10 converged them, and any other method is a single point on those. This sort of step missed our check against measurements. Against 3 measured activation energies of hydrides' and HCl's sticking on Si(001) and Ge(001), with zero-point terms added and the lowest of our mechanisms for each, r²SCAN+rVV10 was off by 0.33 eV on average (98% of their mean size), and too low in each. On the same structures the error was 0.26 eV (77%) in HSE06-D3(BJ), 0.21 eV (62%) in rev-vdW-DF2, 0.19 eV (57%) in RPBE. An apparent activation energy of sticking is only a rough measure of the saddle's energy from the gas. RPBE has no dispersion term, so can put a state that dispersion binds, as it does a large adsorbed molecule, far too high. The methods' agreement is therefore also counted without it. A value “on a cluster” is a hybrid's on the slab, corrected to the named method on a cluster that is cut from it, and so isn't independent of that hybrid's."], "members": [{"member": "AsH₃(g) → AsH₂* + H*", "r²SCAN+rVV10": 0.51, "CCSD(T) on a cluster": 0.69, "HSE06-D3(BJ)": 0.57, "rev-vdW-DF2": 0.49, "RPBE": 0.48, "ωB97M-V on a cluster": 0.8}, {"member": "BH₃(g) → BH₂* + H*", "note": "Its own record lists a doubt. Its path starts with one bond already parted, for which no saddle was located.", "r²SCAN+rVV10": 0.04, "CCSD(T) on a cluster": -0.02, "HSE06-D3(BJ)": 0.04, "rev-vdW-DF2": 0.03, "RPBE": 0.05, "ωB97M-V on a cluster": -0.01}, {"member": "B₂H₆(g) → BH₃* + BH₃(g)", "note": "Only a part of the step has a saddle."}, {"member": "GeH₄(g) → GeH₃* + H*", "r²SCAN+rVV10": 0.25, "CCSD(T) on a cluster": 0.37, "HSE06-D3(BJ)": 0.25, "rev-vdW-DF2": 0.27, "RPBE": 0.24, "ωB97M-V on a cluster": 0.37}, {"member": "Ge₂H₆(g) → GeH₃* + GeH₃*", "note": "Its own record lists a doubt.", "r²SCAN+rVV10": 0.65, "HSE06-D3(BJ)": 0.55, "rev-vdW-DF2": 0.64, "RPBE": 1.08, "ωB97M-V on a cluster": 0.58}, {"member": "PH₃(g) → PH₂* + H*", "r²SCAN+rVV10": 0.65, "CCSD(T) on a cluster": 0.88, "HSE06-D3(BJ)": 0.74, "rev-vdW-DF2": 0.65, "RPBE": 0.63, "ωB97M-V on a cluster": 0.98}, {"member": "SiHCl₃(g) → SiHCl₂* + Cl*", "r²SCAN+rVV10": 0.32, "HSE06-D3(BJ)": 0.27, "rev-vdW-DF2": 0.31, "RPBE": 0.38, "ωB97M-V on a cluster": 0.42}, {"member": "SiH₂Cl₂(g) → SiHCl₂* + H*", "r²SCAN+rVV10": 0.38, "CCSD(T) on a cluster": 0.54, "HSE06-D3(BJ)": 0.41, "rev-vdW-DF2": 0.45, "RPBE": 0.49, "ωB97M-V on a cluster": 0.59}, {"member": "SiH₂Cl₂(g) → SiH₂Cl* + Cl*", "r²SCAN+rVV10": 0.15, "CCSD(T) on a cluster": 0.26, "HSE06-D3(BJ)": 0.17, "rev-vdW-DF2": 0.18, "RPBE": 0.18, "ωB97M-V on a cluster": 0.28}, {"member": "SiH₃CH₃(g) → SiH₂CH₃* + H*", "r²SCAN+rVV10": 0.28, "CCSD(T) on a cluster": 0.39, "HSE06-D3(BJ)": 0.3, "rev-vdW-DF2": 0.32, "RPBE": 0.3, "ωB97M-V on a cluster": 0.41}, {"member": "SiH₄(g) → SiH₃* + H*", "r²SCAN+rVV10": 0.21, "CCSD(T) on a cluster": 0.34, "HSE06-D3(BJ)": 0.24, "rev-vdW-DF2": 0.28, "RPBE": 0.24, "ωB97M-V on a cluster": 0.36}, {"member": "Si₂H₆(g) → SiH₃* + SiH₃*", "r²SCAN+rVV10": 0.72, "CCSD(T) on a cluster": 0.88, "HSE06-D3(BJ)": 0.72, "rev-vdW-DF2": 0.74, "RPBE": 0.89, "ωB97M-V on a cluster": 0.86}, {"member": "Si₂H₆(g) → Si₂H₅* + H*", "r²SCAN+rVV10": 0.17, "CCSD(T) on a cluster": 0.28, "HSE06-D3(BJ)": 0.16, "rev-vdW-DF2": 0.22, "RPBE": 0.2, "ωB97M-V on a cluster": 0.29}], "agreement": {"margin": 0.03, "all methods but CCSD(T) on a cluster and RPBE and ωB97M-V on a cluster": {"on_each_member's_sign": {"agree": 11, "disagree": 0, "too_close_to_tell": 1}, "on_each_pair's_order": {"agree": 57, "disagree": 0, "too_close_to_tell": 9}}, "all methods": {"on_each_member's_sign": {"agree": 11, "disagree": 0, "too_close_to_tell": 1}, "on_each_pair's_order": {"agree": 54, "disagree": 4, "too_close_to_tell": 8}}, "HSE06-D3(BJ) against r²SCAN+rVV10": {"on_each_member's_sign": {"agree": 12, "disagree": 0}, "on_each_pair's_order": {"agree": 57, "disagree": 0, "too_close_to_tell": 9}, "mean_difference": 0.0075, "mean_absolute_difference_as_percent_of_the_mean_size": 9.5, "mean_absolute_difference_in_changes_between_members_as_percent_of_their_mean_size": 20.8}, "rev-vdW-DF2 against r²SCAN+rVV10": {"on_each_member's_sign": {"agree": 11, "disagree": 0, "too_close_to_tell": 1}, "on_each_pair's_order": {"agree": 60, "disagree": 0, "too_close_to_tell": 6}, "mean_difference": 0.0208, "mean_absolute_difference_as_percent_of_the_mean_size": 8.1, "mean_absolute_difference_in_changes_between_members_as_percent_of_their_mean_size": 14.3}, "RPBE against r²SCAN+rVV10": {"on_each_member's_sign": {"agree": 12, "disagree": 0}, "on_each_pair's_order": {"agree": 60, "disagree": 1, "too_close_to_tell": 5}, "mean_difference": 0.0692, "mean_absolute_difference_as_percent_of_the_mean_size": 21.9, "mean_absolute_difference_in_changes_between_members_as_percent_of_their_mean_size": 45.7}, "ωB97M-V on a cluster against r²SCAN+rVV10": {"on_each_member's_sign": {"agree": 11, "disagree": 0, "too_close_to_tell": 1}, "on_each_pair's_order": {"agree": 58, "disagree": 2, "too_close_to_tell": 6}, "mean_difference": 0.133, "mean_absolute_difference_as_percent_of_the_mean_size": 42.5, "mean_absolute_difference_in_changes_between_members_as_percent_of_their_mean_size": 48.9}, "CCSD(T) on a cluster against r²SCAN+rVV10": {"on_each_member's_sign": {"agree": 9, "disagree": 0, "too_close_to_tell": 1}, "on_each_pair's_order": {"agree": 41, "disagree": 0, "too_close_to_tell": 4}, "mean_difference": 0.125, "mean_absolute_difference_as_percent_of_the_mean_size": 40.8, "mean_absolute_difference_in_changes_between_members_as_percent_of_their_mean_size": 29.6}}}, {"quantity": "the largest rise on the whole way from the reactants to the products, any desorption included, in eV", "methods_and_checks": ["Plane-wave PAW DFT on slabs in the DFT code, with no zero-point terms. A learned potential proposed the structures, r²SCAN+rVV10 converged them, and any other method is a single point on those. This sort of step missed our check against measurements. Against 3 measured activation energies of hydrides' and HCl's sticking on Si(001) and Ge(001), with zero-point terms added and the lowest of our mechanisms for each, r²SCAN+rVV10 was off by 0.33 eV on average (98% of their mean size), and too low in each. On the same structures the error was 0.26 eV (77%) in HSE06-D3(BJ), 0.21 eV (62%) in rev-vdW-DF2, 0.19 eV (57%) in RPBE. An apparent activation energy of sticking is only a rough measure of the saddle's energy from the gas. RPBE has no dispersion term, so can put a state that dispersion binds, as it does a large adsorbed molecule, far too high. The methods' agreement is therefore also counted without it. A value “on a cluster” is a hybrid's on the slab, corrected to the named method on a cluster that is cut from it, and so isn't independent of that hybrid's."], "members": [{"member": "AsH₃(g) → AsH₂* + H*", "r²SCAN+rVV10": 0.51, "CCSD(T) on a cluster": 0.69, "HSE06-D3(BJ)": 0.57, "rev-vdW-DF2": 0.49, "RPBE": 0.48, "ωB97M-V on a cluster": 0.8}, {"member": "BH₃(g) → BH₂* + H*", "note": "Its own record lists a doubt. Its path starts with one bond already parted, for which no saddle was located.", "r²SCAN+rVV10": 0.04, "CCSD(T) on a cluster": -0.02, "HSE06-D3(BJ)": 0.04, "rev-vdW-DF2": 0.03, "RPBE": 0.05, "ωB97M-V on a cluster": -0.01}, {"member": "B₂H₆(g) → BH₃* + BH₃(g)", "r²SCAN+rVV10": 0.52, "CCSD(T) on a cluster": 0.37, "HSE06-D3(BJ)": 0.56, "rev-vdW-DF2": 0.49, "RPBE": 0.41, "ωB97M-V on a cluster": 0.38}, {"member": "GeH₄(g) → GeH₃* + H*", "r²SCAN+rVV10": 0.25, "CCSD(T) on a cluster": 0.37, "HSE06-D3(BJ)": 0.25, "rev-vdW-DF2": 0.27, "RPBE": 0.24, "ωB97M-V on a cluster": 0.37}, {"member": "Ge₂H₆(g) → GeH₃* + GeH₃*", "note": "Its own record lists a doubt.", "r²SCAN+rVV10": 0.65, "HSE06-D3(BJ)": 0.55, "rev-vdW-DF2": 0.64, "RPBE": 1.18, "ωB97M-V on a cluster": 0.58}, {"member": "PH₃(g) → PH₂* + H*", "r²SCAN+rVV10": 0.65, "CCSD(T) on a cluster": 0.88, "HSE06-D3(BJ)": 0.74, "rev-vdW-DF2": 0.65, "RPBE": 0.63, "ωB97M-V on a cluster": 0.98}, {"member": "SiHCl₃(g) → SiHCl₂* + Cl*", "r²SCAN+rVV10": 0.32, "HSE06-D3(BJ)": 0.27, "rev-vdW-DF2": 0.31, "RPBE": 0.75, "ωB97M-V on a cluster": 0.42}, {"member": "SiH₂Cl₂(g) → SiHCl₂* + H*", "r²SCAN+rVV10": 0.38, "CCSD(T) on a cluster": 0.54, "HSE06-D3(BJ)": 0.41, "rev-vdW-DF2": 0.45, "RPBE": 0.66, "ωB97M-V on a cluster": 0.59}, {"member": "SiH₂Cl₂(g) → SiH₂Cl* + Cl*", "r²SCAN+rVV10": 0.15, "CCSD(T) on a cluster": 0.26, "HSE06-D3(BJ)": 0.17, "rev-vdW-DF2": 0.18, "RPBE": 0.35, "ωB97M-V on a cluster": 0.28}, {"member": "SiH₃CH₃(g) → SiH₂CH₃* + H*", "r²SCAN+rVV10": 0.28, "CCSD(T) on a cluster": 0.39, "HSE06-D3(BJ)": 0.3, "rev-vdW-DF2": 0.32, "RPBE": 0.3, "ωB97M-V on a cluster": 0.41}, {"member": "SiH₄(g) → SiH₃* + H*", "r²SCAN+rVV10": 0.21, "CCSD(T) on a cluster": 0.34, "HSE06-D3(BJ)": 0.24, "rev-vdW-DF2": 0.28, "RPBE": 0.3, "ωB97M-V on a cluster": 0.36}, {"member": "Si₂H₆(g) → SiH₃* + SiH₃*", "r²SCAN+rVV10": 0.72, "CCSD(T) on a cluster": 0.88, "HSE06-D3(BJ)": 0.72, "rev-vdW-DF2": 0.74, "RPBE": 1.15, "ωB97M-V on a cluster": 0.86}, {"member": "Si₂H₆(g) → Si₂H₅* + H*", "r²SCAN+rVV10": 0.17, "CCSD(T) on a cluster": 0.28, "HSE06-D3(BJ)": 0.16, "rev-vdW-DF2": 0.22, "RPBE": 0.44, "ωB97M-V on a cluster": 0.29}], "agreement": {"margin": 0.03, "all methods but CCSD(T) on a cluster and RPBE and ωB97M-V on a cluster": {"on_each_member's_sign": {"agree": 12, "disagree": 0, "too_close_to_tell": 1}, "on_each_pair's_order": {"agree": 67, "disagree": 0, "too_close_to_tell": 11}}, "all methods": {"on_each_member's_sign": {"agree": 12, "disagree": 0, "too_close_to_tell": 1}, "on_each_pair's_order": {"agree": 47, "disagree": 16, "too_close_to_tell": 15}}, "HSE06-D3(BJ) against r²SCAN+rVV10": {"on_each_member's_sign": {"agree": 13, "disagree": 0}, "on_each_pair's_order": {"agree": 67, "disagree": 0, "too_close_to_tell": 11}, "mean_difference": 0.01, "mean_absolute_difference_as_percent_of_the_mean_size": 9.3, "mean_absolute_difference_in_changes_between_members_as_percent_of_their_mean_size": 20.5}, "rev-vdW-DF2 against r²SCAN+rVV10": {"on_each_member's_sign": {"agree": 12, "disagree": 0, "too_close_to_tell": 1}, "on_each_pair's_order": {"agree": 71, "disagree": 0, "too_close_to_tell": 7}, "mean_difference": 0.0169, "mean_absolute_difference_as_percent_of_the_mean_size": 7.8, "mean_absolute_difference_in_changes_between_members_as_percent_of_their_mean_size": 15.3}, "RPBE against r²SCAN+rVV10": {"on_each_member's_sign": {"agree": 13, "disagree": 0}, "on_each_pair's_order": {"agree": 57, "disagree": 13, "too_close_to_tell": 8}, "mean_difference": 0.161, "mean_absolute_difference_as_percent_of_the_mean_size": 50.1, "mean_absolute_difference_in_changes_between_members_as_percent_of_their_mean_size": 94.6}, "ωB97M-V on a cluster against r²SCAN+rVV10": {"on_each_member's_sign": {"agree": 12, "disagree": 0, "too_close_to_tell": 1}, "on_each_pair's_order": {"agree": 64, "disagree": 4, "too_close_to_tell": 10}, "mean_difference": 0.112, "mean_absolute_difference_as_percent_of_the_mean_size": 40.8, "mean_absolute_difference_in_changes_between_members_as_percent_of_their_mean_size": 58.3}, "CCSD(T) on a cluster against r²SCAN+rVV10": {"on_each_member's_sign": {"agree": 10, "disagree": 0, "too_close_to_tell": 1}, "on_each_pair's_order": {"agree": 46, "disagree": 1, "too_close_to_tell": 8}, "mean_difference": 0.1, "mean_absolute_difference_as_percent_of_the_mean_size": 39.2, "mean_absolute_difference_in_changes_between_members_as_percent_of_their_mean_size": 43.6}}}, {"quantity": "the saddle's energy from the gas, in eV", "methods_and_checks": ["Plane-wave PAW DFT on slabs in the DFT code, with no zero-point terms. A learned potential proposed the structures, r²SCAN+rVV10 converged them, and any other method is a single point on those. This sort of step missed our check against measurements. Against 3 measured activation energies of hydrides' and HCl's sticking on Si(001) and Ge(001), with zero-point terms added and the lowest of our mechanisms for each, r²SCAN+rVV10 was off by 0.33 eV on average (98% of their mean size), and too low in each. On the same structures the error was 0.26 eV (77%) in HSE06-D3(BJ), 0.21 eV (62%) in rev-vdW-DF2, 0.19 eV (57%) in RPBE. An apparent activation energy of sticking is only a rough measure of the saddle's energy from the gas. RPBE has no dispersion term, so can put a state that dispersion binds, as it does a large adsorbed molecule, far too high. The methods' agreement is therefore also counted without it. A value “on a cluster” is a hybrid's on the slab, corrected to the named method on a cluster that is cut from it, and so isn't independent of that hybrid's."], "members": [{"member": "AsH₃(g) → AsH₂* + H*", "r²SCAN+rVV10": -0.65, "CCSD(T) on a cluster": -0.51, "HSE06-D3(BJ)": -0.82, "rev-vdW-DF2": -0.53, "RPBE": 0.07, "ωB97M-V on a cluster": -0.47}, {"member": "BH₃(g) → BH₂* + H*", "note": "Its own record lists a doubt. Its path starts with one bond already parted, for which no saddle was located.", "r²SCAN+rVV10": -2.27, "CCSD(T) on a cluster": -2.04, "HSE06-D3(BJ)": -2.23, "rev-vdW-DF2": -2.02, "RPBE": -1.6, "ωB97M-V on a cluster": -2.13}, {"member": "B₂H₆(g) → BH₃* + BH₃(g)", "note": "Only a part of the step has a saddle."}, {"member": "GeH₄(g) → GeH₃* + H*", "r²SCAN+rVV10": -0.35, "CCSD(T) on a cluster": -0.21, "HSE06-D3(BJ)": -0.49, "rev-vdW-DF2": -0.3, "RPBE": 0.25, "ωB97M-V on a cluster": -0.31}, {"member": "Ge₂H₆(g) → GeH₃* + GeH₃*", "note": "Its own record lists a doubt.", "r²SCAN+rVV10": -0.09, "HSE06-D3(BJ)": -0.4, "rev-vdW-DF2": -0.08, "RPBE": 1.18, "ωB97M-V on a cluster": -0.26}, {"member": "PH₃(g) → PH₂* + H*", "r²SCAN+rVV10": -0.81, "CCSD(T) on a cluster": -0.58, "HSE06-D3(BJ)": -0.9, "rev-vdW-DF2": -0.68, "RPBE": -0.11, "ωB97M-V on a cluster": -0.51}, {"member": "SiHCl₃(g) → SiHCl₂* + Cl*", "r²SCAN+rVV10": -0.27, "HSE06-D3(BJ)": -0.51, "rev-vdW-DF2": -0.25, "RPBE": 0.75, "ωB97M-V on a cluster": -0.35}, {"member": "SiH₂Cl₂(g) → SiHCl₂* + H*", "r²SCAN+rVV10": -0.28, "CCSD(T) on a cluster": -0.16, "HSE06-D3(BJ)": -0.45, "rev-vdW-DF2": -0.19, "RPBE": 0.66, "ωB97M-V on a cluster": -0.24}, {"member": "SiH₂Cl₂(g) → SiH₂Cl* + Cl*", "r²SCAN+rVV10": -0.5, "CCSD(T) on a cluster": -0.44, "HSE06-D3(BJ)": -0.7, "rev-vdW-DF2": -0.46, "RPBE": 0.35, "ωB97M-V on a cluster": -0.55}, {"member": "SiH₃CH₃(g) → SiH₂CH₃* + H*", "r²SCAN+rVV10": -0.49, "CCSD(T) on a cluster": -0.37, "HSE06-D3(BJ)": -0.62, "rev-vdW-DF2": -0.39, "RPBE": 0.29, "ωB97M-V on a cluster": -0.45}, {"member": "SiH₄(g) → SiH₃* + H*", "r²SCAN+rVV10": -0.34, "CCSD(T) on a cluster": -0.19, "HSE06-D3(BJ)": -0.46, "rev-vdW-DF2": -0.24, "RPBE": 0.3, "ωB97M-V on a cluster": -0.28}, {"member": "Si₂H₆(g) → SiH₃* + SiH₃*", "r²SCAN+rVV10": 0.12, "CCSD(T) on a cluster": 0.23, "HSE06-D3(BJ)": -0.08, "rev-vdW-DF2": 0.16, "RPBE": 1.15, "ωB97M-V on a cluster": 0.13}, {"member": "Si₂H₆(g) → Si₂H₅* + H*", "r²SCAN+rVV10": -0.43, "CCSD(T) on a cluster": -0.36, "HSE06-D3(BJ)": -0.63, "rev-vdW-DF2": -0.35, "RPBE": 0.44, "ωB97M-V on a cluster": -0.44}], "agreement": {"margin": 0.03, "all methods but CCSD(T) on a cluster and RPBE and ωB97M-V on a cluster": {"on_each_member's_sign": {"agree": 11, "disagree": 1}, "on_each_pair's_order": {"agree": 59, "disagree": 1, "too_close_to_tell": 6}}, "all methods": {"on_each_member's_sign": {"agree": 2, "disagree": 10}, "on_each_pair's_order": {"agree": 46, "disagree": 11, "too_close_to_tell": 9}}, "HSE06-D3(BJ) against r²SCAN+rVV10": {"on_each_member's_sign": {"agree": 11, "disagree": 1}, "on_each_pair's_order": {"agree": 59, "disagree": 1, "too_close_to_tell": 6}, "mean_difference": -0.161, "mean_absolute_difference_as_percent_of_the_mean_size": 30.5, "mean_absolute_difference_in_changes_between_members_as_percent_of_their_mean_size": 17.0}, "rev-vdW-DF2 against r²SCAN+rVV10": {"on_each_member's_sign": {"agree": 12, "disagree": 0}, "on_each_pair's_order": {"agree": 62, "disagree": 0, "too_close_to_tell": 4}, "mean_difference": 0.0858, "mean_absolute_difference_as_percent_of_the_mean_size": 15.6, "mean_absolute_difference_in_changes_between_members_as_percent_of_their_mean_size": 12.5}, "RPBE against r²SCAN+rVV10": {"on_each_member's_sign": {"agree": 3, "disagree": 9}, "on_each_pair's_order": {"agree": 56, "disagree": 5, "too_close_to_tell": 5}, "mean_difference": 0.841, "mean_absolute_difference_as_percent_of_the_mean_size": 152.9, "mean_absolute_difference_in_changes_between_members_as_percent_of_their_mean_size": 40.6}, "ωB97M-V on a cluster against r²SCAN+rVV10": {"on_each_member's_sign": {"agree": 12, "disagree": 0}, "on_each_pair's_order": {"agree": 54, "disagree": 4, "too_close_to_tell": 8}, "mean_difference": 0.0417, "mean_absolute_difference_as_percent_of_the_mean_size": 17.0, "mean_absolute_difference_in_changes_between_members_as_percent_of_their_mean_size": 25.0}, "CCSD(T) on a cluster against r²SCAN+rVV10": {"on_each_member's_sign": {"agree": 10, "disagree": 0}, "on_each_pair's_order": {"agree": 41, "disagree": 0, "too_close_to_tell": 4}, "mean_difference": 0.137, "mean_absolute_difference_as_percent_of_the_mean_size": 22.0, "mean_absolute_difference_in_changes_between_members_as_percent_of_their_mean_size": 10.7}}}, {"quantity": "the adsorption energy, in eV", "methods_and_checks": ["Plane-wave PAW DFT on slabs in the DFT code, with no zero-point terms. A learned potential proposed the structures, r²SCAN+rVV10 converged them, and any other method is a single point on those. This sort of step missed our check against measurements. Against 3 measured activation energies of hydrides' and HCl's sticking on Si(001) and Ge(001), with zero-point terms added and the lowest of our mechanisms for each, r²SCAN+rVV10 was off by 0.33 eV on average (98% of their mean size), and too low in each. On the same structures the error was 0.26 eV (77%) in HSE06-D3(BJ), 0.21 eV (62%) in rev-vdW-DF2, 0.19 eV (57%) in RPBE. An apparent activation energy of sticking is only a rough measure of the saddle's energy from the gas. RPBE has no dispersion term, so can put a state that dispersion binds, as it does a large adsorbed molecule, far too high. The methods' agreement is therefore also counted without it. A value “on a cluster” is a hybrid's on the slab, corrected to the named method on a cluster that is cut from it, and so isn't independent of that hybrid's."], "members": [{"member": "AsH₃(g) → AsH₂* + H*", "r²SCAN+rVV10": -1.16, "CCSD(T) on a cluster": -1.21, "HSE06-D3(BJ)": -1.39, "rev-vdW-DF2": -1.01, "RPBE": -0.42, "ωB97M-V on a cluster": -1.26}, {"member": "B₂H₆(g) → BH₃* + BH₃(g)", "r²SCAN+rVV10": -0.45, "CCSD(T) on a cluster": -0.39, "HSE06-D3(BJ)": -0.53, "rev-vdW-DF2": -0.43, "RPBE": 0.18, "ωB97M-V on a cluster": -0.49}, {"member": "GeH₄(g) → GeH₃* + H*", "r²SCAN+rVV10": -0.61, "CCSD(T) on a cluster": -0.58, "HSE06-D3(BJ)": -0.75, "rev-vdW-DF2": -0.57, "RPBE": 0.02, "ωB97M-V on a cluster": -0.68}, {"member": "Ge₂H₆(g) → GeH₃* + GeH₃*", "note": "Its own record lists a doubt.", "r²SCAN+rVV10": -0.74, "HSE06-D3(BJ)": -0.95, "rev-vdW-DF2": -0.72, "RPBE": 0.1, "ωB97M-V on a cluster": -0.84}, {"member": "PH₃(g) → PH₂* + H*", "r²SCAN+rVV10": -1.47, "CCSD(T) on a cluster": -1.46, "HSE06-D3(BJ)": -1.64, "rev-vdW-DF2": -1.33, "RPBE": -0.74, "ωB97M-V on a cluster": -1.49}, {"member": "SiHCl₃(g) → SiHCl₂* + Cl*", "r²SCAN+rVV10": -0.58, "HSE06-D3(BJ)": -0.78, "rev-vdW-DF2": -0.57, "RPBE": 0.37, "ωB97M-V on a cluster": -0.77}, {"member": "SiH₂Cl₂(g) → SiHCl₂* + H*", "r²SCAN+rVV10": -0.65, "CCSD(T) on a cluster": -0.7, "HSE06-D3(BJ)": -0.86, "rev-vdW-DF2": -0.64, "RPBE": 0.17, "ωB97M-V on a cluster": -0.83}, {"member": "SiH₂Cl₂(g) → SiH₂Cl* + Cl*", "r²SCAN+rVV10": -0.65, "CCSD(T) on a cluster": -0.7, "HSE06-D3(BJ)": -0.86, "rev-vdW-DF2": -0.64, "RPBE": 0.17, "ωB97M-V on a cluster": -0.83}, {"member": "SiH₃CH₃(g) → SiH₂CH₃* + H*", "r²SCAN+rVV10": -0.77, "CCSD(T) on a cluster": -0.75, "HSE06-D3(BJ)": -0.92, "rev-vdW-DF2": -0.71, "RPBE": -0.01, "ωB97M-V on a cluster": -0.85}, {"member": "SiH₄(g) → SiH₃* + H*", "r²SCAN+rVV10": -0.56, "CCSD(T) on a cluster": -0.54, "HSE06-D3(BJ)": -0.69, "rev-vdW-DF2": -0.52, "RPBE": 0.06, "ωB97M-V on a cluster": -0.64}, {"member": "Si₂H₆(g) → SiH₃* + SiH₃*", "r²SCAN+rVV10": -0.6, "CCSD(T) on a cluster": -0.64, "HSE06-D3(BJ)": -0.8, "rev-vdW-DF2": -0.57, "RPBE": 0.25, "ωB97M-V on a cluster": -0.73}, {"member": "Si₂H₆(g) → Si₂H₅* + H*", "r²SCAN+rVV10": -0.6, "CCSD(T) on a cluster": -0.64, "HSE06-D3(BJ)": -0.79, "rev-vdW-DF2": -0.58, "RPBE": 0.24, "ωB97M-V on a cluster": -0.73}], "agreement": {"margin": 0.03, "all methods but CCSD(T) on a cluster and RPBE and ωB97M-V on a cluster": {"on_each_member's_sign": {"agree": 12, "disagree": 0}, "on_each_pair's_order": {"agree": 57, "disagree": 0, "too_close_to_tell": 9}}, "all methods": {"on_each_member's_sign": {"agree": 2, "disagree": 8, "too_close_to_tell": 2}, "on_each_pair's_order": {"agree": 39, "disagree": 17, "too_close_to_tell": 10}}, "HSE06-D3(BJ) against r²SCAN+rVV10": {"on_each_member's_sign": {"agree": 12, "disagree": 0}, "on_each_pair's_order": {"agree": 57, "disagree": 0, "too_close_to_tell": 9}, "mean_difference": -0.177, "mean_absolute_difference_as_percent_of_the_mean_size": 24.0, "mean_absolute_difference_in_changes_between_members_as_percent_of_their_mean_size": 17.3}, "rev-vdW-DF2 against r²SCAN+rVV10": {"on_each_member's_sign": {"agree": 12, "disagree": 0}, "on_each_pair's_order": {"agree": 57, "disagree": 0, "too_close_to_tell": 9}, "mean_difference": 0.0458, "mean_absolute_difference_as_percent_of_the_mean_size": 6.2, "mean_absolute_difference_in_changes_between_members_as_percent_of_their_mean_size": 17.1}, "RPBE against r²SCAN+rVV10": {"on_each_member's_sign": {"agree": 2, "disagree": 8, "too_close_to_tell": 2}, "on_each_pair's_order": {"agree": 43, "disagree": 11, "too_close_to_tell": 12}, "mean_difference": 0.769, "mean_absolute_difference_as_percent_of_the_mean_size": 104.4, "mean_absolute_difference_in_changes_between_members_as_percent_of_their_mean_size": 42.1}, "ωB97M-V on a cluster against r²SCAN+rVV10": {"on_each_member's_sign": {"agree": 12, "disagree": 0}, "on_each_pair's_order": {"agree": 53, "disagree": 0, "too_close_to_tell": 13}, "mean_difference": -0.108, "mean_absolute_difference_as_percent_of_the_mean_size": 14.7, "mean_absolute_difference_in_changes_between_members_as_percent_of_their_mean_size": 22.8}, "CCSD(T) on a cluster against r²SCAN+rVV10": {"on_each_member's_sign": {"agree": 10, "disagree": 0}, "on_each_pair's_order": {"agree": 41, "disagree": 0, "too_close_to_tell": 4}, "mean_difference": -0.009, "mean_absolute_difference_as_percent_of_the_mean_size": 4.9, "mean_absolute_difference_in_changes_between_members_as_percent_of_their_mean_size": 14.8}}}, {"quantity": "the reaction energy, in eV", "methods_and_checks": ["Plane-wave PAW DFT on slabs in the DFT code, with no zero-point terms. A learned potential proposed the structures, r²SCAN+rVV10 converged them, and any other method is a single point on those. This sort of step missed our check against measurements. Against 3 measured activation energies of hydrides' and HCl's sticking on Si(001) and Ge(001), with zero-point terms added and the lowest of our mechanisms for each, r²SCAN+rVV10 was off by 0.33 eV on average (98% of their mean size), and too low in each. On the same structures the error was 0.26 eV (77%) in HSE06-D3(BJ), 0.21 eV (62%) in rev-vdW-DF2, 0.19 eV (57%) in RPBE. An apparent activation energy of sticking is only a rough measure of the saddle's energy from the gas. RPBE has no dispersion term, so can put a state that dispersion binds, as it does a large adsorbed molecule, far too high. The methods' agreement is therefore also counted without it. A value “on a cluster” is a hybrid's on the slab, corrected to the named method on a cluster that is cut from it, and so isn't independent of that hybrid's."], "members": [{"member": "AsH₃(g) → AsH₂* + H*", "r²SCAN+rVV10": -2.62, "CCSD(T) on a cluster": -2.67, "HSE06-D3(BJ)": -2.74, "rev-vdW-DF2": -2.38, "RPBE": -1.79, "ωB97M-V on a cluster": -2.71}, {"member": "BH₃(g) → BH₂* + H*", "note": "Its own record lists a doubt.", "r²SCAN+rVV10": -2.41, "HSE06-D3(BJ)": -2.4, "rev-vdW-DF2": -2.24, "RPBE": -1.82}, {"member": "B₂H₆(g) → BH₃* + BH₃(g)", "r²SCAN+rVV10": -0.15, "CCSD(T) on a cluster": -0.15, "HSE06-D3(BJ)": -0.09, "rev-vdW-DF2": -0.01, "RPBE": 0.29, "ωB97M-V on a cluster": -0.19}, {"member": "GeH₄(g) → GeH₃* + H*", "r²SCAN+rVV10": -2.49, "CCSD(T) on a cluster": -2.52, "HSE06-D3(BJ)": -2.59, "rev-vdW-DF2": -2.24, "RPBE": -1.63, "ωB97M-V on a cluster": -2.56}, {"member": "Ge₂H₆(g) → GeH₃* + GeH₃*", "note": "Its own record lists a doubt.", "r²SCAN+rVV10": -2.51, "HSE06-D3(BJ)": -2.76, "rev-vdW-DF2": -2.25, "RPBE": -1.16, "ωB97M-V on a cluster": -2.67}, {"member": "PH₃(g) → PH₂* + H*", "r²SCAN+rVV10": -2.49, "CCSD(T) on a cluster": -2.49, "HSE06-D3(BJ)": -2.57, "rev-vdW-DF2": -2.25, "RPBE": -1.7, "ωB97M-V on a cluster": -2.54}, {"member": "SiHCl₃(g) → SiHCl₂* + Cl*", "r²SCAN+rVV10": -1.99, "HSE06-D3(BJ)": -2.2, "rev-vdW-DF2": -1.78, "RPBE": -0.61, "ωB97M-V on a cluster": -2.09}, {"member": "SiH₂Cl₂(g) → SiHCl₂* + H*", "r²SCAN+rVV10": -2.23, "CCSD(T) on a cluster": -2.25, "HSE06-D3(BJ)": -2.37, "rev-vdW-DF2": -1.99, "RPBE": -1.08, "ωB97M-V on a cluster": -2.29}, {"member": "SiH₂Cl₂(g) → SiH₂Cl* + Cl*", "r²SCAN+rVV10": -2.19, "CCSD(T) on a cluster": -2.24, "HSE06-D3(BJ)": -2.39, "rev-vdW-DF2": -1.98, "RPBE": -1.03, "ωB97M-V on a cluster": -2.28}, {"member": "SiH₃CH₃(g) → SiH₂CH₃* + H*", "r²SCAN+rVV10": -2.46, "CCSD(T) on a cluster": -2.48, "HSE06-D3(BJ)": -2.58, "rev-vdW-DF2": -2.22, "RPBE": -1.51, "ωB97M-V on a cluster": -2.51}, {"member": "SiH₄(g) → SiH₃* + H*", "r²SCAN+rVV10": -2.39, "CCSD(T) on a cluster": -2.38, "HSE06-D3(BJ)": -2.49, "rev-vdW-DF2": -2.15, "RPBE": -1.6, "ωB97M-V on a cluster": -2.42}, {"member": "Si₂H₆(g) → SiH₃* + SiH₃*", "r²SCAN+rVV10": -2.53, "CCSD(T) on a cluster": -2.66, "HSE06-D3(BJ)": -2.76, "rev-vdW-DF2": -2.3, "RPBE": -1.23, "ωB97M-V on a cluster": -2.67}, {"member": "Si₂H₆(g) → Si₂H₅* + H*", "r²SCAN+rVV10": -2.54, "HSE06-D3(BJ)": -2.71, "rev-vdW-DF2": -2.31, "RPBE": -1.48}], "agreement": {"margin": 0.03, "all methods but CCSD(T) on a cluster and RPBE and ωB97M-V on a cluster": {"on_each_member's_sign": {"agree": 12, "disagree": 0, "too_close_to_tell": 1}, "on_each_pair's_order": {"agree": 58, "disagree": 2, "too_close_to_tell": 18}}, "all methods": {"on_each_member's_sign": {"agree": 12, "disagree": 1}, "on_each_pair's_order": {"agree": 44, "disagree": 21, "too_close_to_tell": 13}}, "HSE06-D3(BJ) against r²SCAN+rVV10": {"on_each_member's_sign": {"agree": 13, "disagree": 0}, "on_each_pair's_order": {"agree": 63, "disagree": 0, "too_close_to_tell": 15}, "mean_difference": -0.127, "mean_absolute_difference_as_percent_of_the_mean_size": 6.2, "mean_absolute_difference_in_changes_between_members_as_percent_of_their_mean_size": 20.1}, "rev-vdW-DF2 against r²SCAN+rVV10": {"on_each_member's_sign": {"agree": 12, "disagree": 0, "too_close_to_tell": 1}, "on_each_pair's_order": {"agree": 63, "disagree": 0, "too_close_to_tell": 15}, "mean_difference": 0.223, "mean_absolute_difference_as_percent_of_the_mean_size": 10.0, "mean_absolute_difference_in_changes_between_members_as_percent_of_their_mean_size": 6.8}, "RPBE against r²SCAN+rVV10": {"on_each_member's_sign": {"agree": 12, "disagree": 1}, "on_each_pair's_order": {"agree": 50, "disagree": 16, "too_close_to_tell": 12}, "mean_difference": 0.973, "mean_absolute_difference_as_percent_of_the_mean_size": 43.6, "mean_absolute_difference_in_changes_between_members_as_percent_of_their_mean_size": 67.0}, "ωB97M-V on a cluster against r²SCAN+rVV10": {"on_each_member's_sign": {"agree": 11, "disagree": 0}, "on_each_pair's_order": {"agree": 48, "disagree": 0, "too_close_to_tell": 7}, "mean_difference": -0.08, "mean_absolute_difference_as_percent_of_the_mean_size": 3.7, "mean_absolute_difference_in_changes_between_members_as_percent_of_their_mean_size": 8.1}, "CCSD(T) on a cluster against r²SCAN+rVV10": {"on_each_member's_sign": {"agree": 9, "disagree": 0}, "on_each_pair's_order": {"agree": 31, "disagree": 0, "too_close_to_tell": 5}, "mean_difference": -0.0322, "mean_absolute_difference_as_percent_of_the_mean_size": 1.6, "mean_absolute_difference_in_changes_between_members_as_percent_of_their_mean_size": 7.1}}}]}